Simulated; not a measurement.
{"formula": "AlN", "space_group": "F-43m", "property": "point defect", "of": {"defect": "N on Al's site"}, "method": {"name": "HSE06 supercell at one k-point, with the atoms held where r²SCAN left them after a search in PBEsol, and corrected for its size", "program": "VASP 6.6.1, with our DFT code for the band gap and the permittivities, and pydefect 0.10.1 for the correction", "known_error": "This sort of defect wasn't checked systematically, but donors' levels deeper than 0.1 eV were 0.3 eV from measured ones on average, and anion vacancies' 0.5 eV."}, "notes": ["Only the nearest neighbours are listed, so longer bonds may be left out.", "The remaining notes are on the crystal's structure and ground state.", "The gap in r²SCAN is typically 20 to 30% too narrow, by our tests."], "caution": "Some of these results are doubtful; see the notes after them.", "structure": {"cell": {"a": 4.37}, "sites": [["Al", "4a", 0, 0, 0], ["N", "4c", 0.25, 0.25, 0.25]], "relaxed_in": "r²SCAN", "starting_structure": "a calculated one from the Materials Cloud three-dimensional crystals database, as copied in the data set Massive Atomic Diversity"}, "values": {"host_band_gap_eV": 4.55, "stable_charges": null, "transition_levels": [{"charges": "+2/+1", "above_valence_band_eV": 1.51, "below_conduction_band_eV": 3.05}, {"charges": "+1/0", "above_valence_band_eV": 2.27, "below_conduction_band_eV": 2.29}, {"charges": "0/-1", "above_valence_band_eV": 3.18, "below_conduction_band_eV": 1.38}]}, "ground_state": {"method": "r²SCAN", "program": "our DFT code", "energy_above_hull_meV_per_atom": 24, "magnetic_order": "none"}, "notes_on_the_results": {"notes": ["Charges from +2 to −2 were calculated, in a supercell of 72 atoms whose images lie 9.8 Å apart. There, at one mean-value k-point, away from Γ, VASP relaxed 16 defect structures with PBEsol, and then, with r²SCAN, the best at each charge that the defect held. A relaxation stops, often at its first step in the second functional, once it is predicted to gain under 4 meV more in the first or 8 meV in the second, and that gain is counted. One that runs out of steps may have up to 50 meV left. The size correction (after Kumagai and Oba) uses a static permittivity of 8.0.", "VASP then ran HSE06 on five of the defect's structures and on the perfect cell, with the atoms held. Those are the states that were stable in r²SCAN or might become so, and the hybrid hasn't tested any other charge. The valence-band top is the perfect cell's highest level, moved by r²SCAN's step from its k-point to the true top, and the gap of 4.6 eV is HSE06's by our DFT code.", "The study in r²SCAN has these doubts. A separate search, for the crystal's doping limits, found this defect lower, with a formation energy at the valence-band top of 4.99 eV at a charge of +3. So which charges are stable isn't settled, nor is any level or energy that this undercuts. The hybrid ran only on its structures, so a level beside a charge of +3 isn't settled here either.", "As the Fermi level rises through the gap, the defect's charge seems to go from +2 to +1, then 0, then −1. (+2/+1) lies 1.51 eV above the valence-band top and 3.05 eV below the conduction-band bottom. (+1/0) lies 2.27 eV above the valence-band top and 2.29 eV below the conduction-band bottom. (0/−1) lies 3.18 eV above the valence-band top and 1.38 eV below the conduction-band bottom.", "Counting from the valence-band top, the study from r²SCAN's energies, in the same gap, has (+2/+1) at 1.43 eV; (+1/0) at 2.40 eV; (0/−1) at 3.08 eV; (−1/−2) at 4.51 eV.", "At a charge of +2, it has 4 N at 1.55 to 1.58 Å, where Al had 4 N at 1.89 Å. At a charge of +1, with one unpaired electron and 84% of the atoms' spin on two N, it has 3 N at 1.51 Å, where Al had 4 N at 1.89 Å (of which 1 N is now 2.39 Å away), and lies 0.3 Å off the site. At a charge of 0, it has 3 N at 1.56 Å, where Al had 4 N at 1.89 Å (of which 1 N is now 3.01 Å away), and lies 0.9 Å off the site. At a charge of −1, with one unpaired electron and 61% of the atoms' spin on one N, it has 2 N at 1.51 Å, where Al had 4 N at 1.89 Å (of which 2 N are now 2.38 to 3.07 Å away), and lies 1.0 Å off the site.", "HSE06 often makes so wide a gap too narrow, by a few tenths of an eV or, in the widest, by over 2 eV, so levels may lie further from one edge or both than is given, and one just inside the true gap may be missed.", "The remaining notes are on the crystal's structure and ground state.", "The crystal lies 24 meV per atom above another structure of this formula, a measured one (COD 9008860) in space group P6_3mc."]}, "run_times": {"this_property": ["Our DFT code, r²SCAN single point (2 atoms, 432 k-points): 3 s on 4 vCPUs (Intel Xeon).", "Our DFT code, HSE06 single point with band energies (2 atoms, 6×6×6 k-mesh, bands at 1 k-point): 2 s on 16 vCPUs (Intel Xeon).", "Our DFT code, r²SCAN single point with band energies (2 atoms, 10×10×10 k-mesh, bands at 4 k-points): 6 s on 4 vCPUs (Intel Xeon).", "Our DFT code, r²SCAN DFPT Γ-point phonons, permittivity and Born charges with their ground state (2 atoms, 432 k-points, further k-points of its own for the field's response): 6 s on 4 vCPUs (Intel Xeon).", "pydefect, finite-size charge corrections, 20 runs: 2 to 3 s each on 4 vCPUs, summing to 52 s.", "Its runs, timed or not, include those on the perfect crystal, and the semilocal search for the defect's structures."]}}